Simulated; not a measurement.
{"formula": "In7AlAs8", "space_group": "F-43m", "property": "electric field gradients and quadrupole couplings", "method": {"name": "r²SCAN+rVV10", "program": "dft", "known_error": "In our tests on 74 crystals, 83 quadrupole couplings of various elements lay typically 10% from the measured ones, and within 25% four times in five, though small ones can be far off."}, "notes": ["The gradients are for atoms at rest. Vzz is the tensor's principal value of largest size. A coupling is the size of eQVzz/h, for the isotope's tabulated quadrupole moment Q (Stone, IAEA, INDC(NDS)-0833, 2021). A site's number counts its element's sites in the structure's order.", "Spin–orbit coupling is left out, which can move the gradients at and beside In. In our tests it moved some heavy elements' by next to nothing, and Bi's in Bi₂Se₃ by over half."], "caution": "Some of these results are doubtful; see the notes after them.", "structure": {"cell": {"a": 12.055}, "sites": [["In", "4a", 0, 0, 0], ["In", "24g", 0.0007, 0.25, 0.25], ["Al", "4b", 0.5, 0.5, 0.5], ["As", "16e", 0.3804, 0.3804, 0.3804], ["As", "16e", 0.875, 0.875, 0.875]], "relaxed_in": "r²SCAN+rVV10", "starting_structure": "an ordered model of a disordered alloy, made by putting other elements into a structure from the Materials Project or the Crystallography Open Database and relaxing it with the learned potential PET-OMat"}, "values": {"sites": {"In1": {"Vzz_1e21_V_per_m2": 0.0}, "In2": {"Vzz_1e21_V_per_m2": 1.5, "asymmetry": 0.82, "isotope": "115In", "quadrupole_coupling_size_MHz": 28.0, "highest_NQR_line_MHz": 4.39}, "Al": {"Vzz_1e21_V_per_m2": 0.0}, "As1": {"Vzz_1e21_V_per_m2": -1.65, "asymmetry": 0.0, "Vzz_axis": "along ⟨111⟩ (towards a neighbouring Al)", "isotope": "75As", "quadrupole_coupling_size_MHz": 12.4, "highest_NQR_line_MHz": 6.22}, "As2": {"Vzz_1e21_V_per_m2": -0.25, "asymmetry": 0.0, "Vzz_axis": "along ⟨111⟩ (towards a neighbouring In)", "isotope": "75As", "quadrupole_coupling_size_MHz": 1.88, "highest_NQR_line_MHz": 0.939}}}, "ground_state": {"method": "r²SCAN+rVV10", "program": "dft", "energy_above_hull_meV_per_atom": 8, "magnetic_order": "none"}, "notes_on_the_results": {"notes": ["By Löwdin's projections, As1's p orbital along the axis of Vzz holds 1.27 electrons, and the two across it 1.26 each on average; As2's p orbital along the axis of Vzz holds 1.26 electrons, and the two across it 1.26 each on average. These counts move charge from anions to cations, so they compare only between sites with like neighbours, and to about 0.03 electron. In our tests an imbalance of under 0.2 electron followed the gradient poorly.", "Where the asymmetry is near 1, Vzz's sign and axis say little.", "The remaining notes are on the crystal's structure and ground state.", "In r²SCAN+rVV10, a gap as narrow as this crystal's is often half the real one, or less."]}, "run_times": {"this_property": ["r²SCAN+rVV10 single point with electric field gradients (16 atoms, 5×5×5 k-mesh): 16 s on 4 vCPUs (AMD EPYC).", "r²SCAN+rVV10 single point (16 atoms, 5×5×5 k-mesh): 45 s on 4 vCPUs (Intel Xeon).", "Together these used 4.1 vCPU-minutes."]}}